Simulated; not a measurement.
{"molecule": "WFCl2", "what": "The cross section and rate for the ionisation of dichlorofluorotungsten by electrons, with its polarisability, in the gas", "formula": "Cl2FW", "about": "Each species is calculated as one molecule in vacuum, in its lowest form found. Molecules are chosen to fill series, and some have never been made.", "series": ["The ions of MFCl2, in the gas", "The ions of WCl2X, in the gas", "The ions of WFₙCl2, in the gas", "The ions of WF₃₋ₙClₙ, in the gas", "The ions of WFClₙ, in the gas"], "method": {"structure": "The lowest form found of the neutral, a quartet, from starts that the learned potential OrbMol-v2 proposed. It was relaxed in ωB97X-D3(BJ), in PySCF.", "cross_section": "The binary-encounter-Bethe (BEB) model of Kim and Rudd (Phys. Rev. A 50, 3954), a formula with no fitted constant, on the binding and kinetic energies of Hartree–Fock orbitals from PySCF 2.15.1. Those are in def2-TZVP. The level with the largest share (95%) of the orbital that ωB97X-D3(BJ)'s ion lacks is moved to ωB97M-V's vertical ionisation energy, as is any that lies above that, and the others keep Hartree–Fock's energies, which are often too deep. The rates depend strongly on those levels, so they're rougher than the peak. It's the total over all the ions that a collision gives, but leaves out excitation followed by autoionisation. Orbitals of like energies are listed together. Atoms beyond Ne have that basis uncontracted, and SBKJC core potentials, after Huo and Kim (Chem. Phys. Lett. 319, 576). Ionisation from those cores is left out.", "on_G₀W₀'s_levels": "The same sum, on ωB97X-D3(BJ)'s orbitals in that basis, with their binding energies from PySCF's G₀W₀ (density-fitted, by analytic continuation), and with no level moved. Each estimates a band of the photoelectron spectrum, without spin–orbit coupling, though beyond about 20 eV a real band often breaks up into satellites. Levels that DFT puts deeper than 40 eV only keep DFT's energies, and are marked so. A level's make-up is Löwdin's, in the free atoms' orbitals. Each spin has levels of its own, which only roughly stand for the ion's multiplets.", "dipole_and_polarisability": "ωB97M-V without its VV10 term, in PySCF, with all electrons in x2c-TZVPPall and diffuse functions. The polarisability is the electronic part alone, from the dipole in small static fields."}, "checks_against_measurements": ["On 1 measured peak cross section of a transition metal's compound, BEB on Hartree–Fock's levels is off by 0.30 Å² (2.0%), but that is too few to judge. BEB on G₀W₀'s levels is off by 9.7%.", "The rates, and the cross sections away from the peak, aren't checked.", "On 23 measured first photoelectron bands of transition metals' compounds (mostly closed shells), G₀W₀ is off by a mean of 0.25 eV (2.6%) and at most 0.7 eV, which passes the limit of 5% that was set beforehand. Their deeper levels aren't checked.", "On 16 measured polarisabilities (of hydrides, halides, three metallocenes and OsO4), ωB97M-V is off by a mean of 0.31 Å³ (3.6%), which passes the limit of 6% that was set beforehand, as do its trends. It had no case like this one, so this counts as unchecked."], "vertical_ionisation_energy_eV": {"ωB97M-V": 8.66, "PBE0-D3(BJ)": 8.63, "r²SCAN-D4": 8.44, "B2GP-PLYP-D3(BJ)": 8.52, "CCSD(T)": 8.59}, "Hartree–Fock_orbitals_[binding_eV,kinetic_eV,electrons]": [[10.5, 42.5, 1], [10.9, 52.5, 1, "moved to the ionisation energy"], [11.4, 36.7, 1], [13.1, 23.1, 3], [13.3, 22.6, 1], [13.6, 23.3, 2], [14.1, 27.9, 1], [14.5, 29.7, 2], [15.0, 29.2, 1], [15.3, 26.0, 2], [17.8, 77.8, 3], [18.7, 79.3, 3], [29.8, 15.8, 4], [42.2, 106.2, 2], [51.7, 51.5, 1], [54.1, 50.2, 2], [57.9, 49.3, 3], [94.2, 37.0, 1], [97.3, 36.2, 1], [715.4, 1013.4, 2]], "BEB_cross_section_Å²": {"10 eV": 0.09, "12 eV": 0.329, "15 eV": 1.23, "20 eV": 3.8, "30 eV": 7.39, "50 eV": 10.4, "70 eV": 11.1, "100 eV": 11.0, "200 eV": 8.9, "500 eV": 5.33, "1000 eV": 3.26}, "its_peak": {"eV": 78, "Å²": 11.2}, "BEB_rate_coefficient_for_Maxwellian_electrons_m³_per_s": {"kT = 2 eV": {"value": 2.3e-16, "with_the_methods'_highest_and_lowest_ionisation_energies": [2.3e-16, 2.4e-16]}, "kT = 3 eV": {"value": 1.9e-15, "with_the_methods'_highest_and_lowest_ionisation_energies": [1.9e-15, 2e-15]}, "kT = 5 eV": {"value": 1.3e-14, "with_the_methods'_highest_and_lowest_ionisation_energies": [1.3e-14, 1.4e-14]}, "kT = 10 eV": {"value": 7.3e-14, "with_the_methods'_highest_and_lowest_ionisation_energies": [7.3e-14, 7.4e-14]}}, "on_G₀W₀'s_levels": {"G₀W₀_levels_[binding_eV,kinetic_eV,electrons,make-up]": [[8.7, 44.9, 1, "66% W 5d, 32% Cl 3p"], [8.7, 54.5, 1, "74% W 5d"], [9.7, 35.8, 1, "72% W 5d, 25% W 6s"], [12.5, 23.7, 4, "94% Cl 3p"], [12.9, 25.2, 3, "89% Cl 3p"], [13.3, 26.2, 1, "67% Cl 3p, 32% W 5d"], [13.6, 34.8, 2, "76% Cl 3p"], [14.4, 26.2, 2, "76% Cl 3p"], [15.3, 79.4, 1, "92% F 2p"], [15.7, 72.5, 2, "79% F 2p"], [16.0, 77.1, 1, "85% F 2p"], [16.5, 80.1, 2, "82% F 2p"], [25.1, 15.9, 4, "90% Cl 3s"], [36.3, 107.7, 2, "90% F 2s"], [48.0, 51.0, 1, "100% W 5p", "DFT's"], [49.7, 49.9, 2, "97% W 5p", "DFT's"], [51.2, 49.7, 3, "98% W 5p", "DFT's"], [85.9, 37.2, 2, "99% W 5s", "DFT's"], [674.1, 1012.9, 2, "100% F 1s", "DFT's"]], "BEB_cross_section_Å²": {"10 eV": 0.193, "12 eV": 0.608, "15 eV": 2.06, "20 eV": 5.13, "30 eV": 9.17, "50 eV": 12.3, "70 eV": 13.0, "100 eV": 12.7, "200 eV": 10.1, "500 eV": 6.02, "1000 eV": 3.66}, "its_peak": {"eV": 74, "Å²": 13.0}, "BEB_rate_coefficient_for_Maxwellian_electrons_m³_per_s": {"kT = 2 eV": 3.8e-16, "kT = 3 eV": 2.9e-15, "kT = 5 eV": 1.8e-14, "kT = 10 eV": 9.3e-14}, "agreement": "Its first level, at 8.72 eV, is 1% below ωB97M-V's vertical ionisation energy without its spin–orbit shift. Its peak is 17% above that on Hartree–Fock's levels, and its rate at kT = 3 eV is 53% above theirs."}, "in_ωB97M-V": {"dipole_moment_D": 0.12, "mean_polarisability_Å³": 10.1}, "atoms_in_ωB97X-D3(BJ)_Å": "W 0.000 0.000 0.000; F 0.422 -1.814 0.099; Cl -2.043 0.627 -0.716; Cl 1.539 1.536 0.594", "run_times": ["ωB97X-D3(BJ) relaxations of a neutral species, with its vibrations, and its single points in four functionals and with spin–orbit coupling, and its ions at that structure, its Hartree–Fock orbitals and its dipole in small fields, in PySCF (4 atoms): 1,036 s on 4 vCPUs (AMD EPYC).", "ωB97X-D3(BJ) single points of a neutral and its cation, with the neutral's Hartree–Fock orbitals and G0W0 levels, in PySCF (4 atoms): 42 s on 4 vCPUs (AMD EPYC)."]}